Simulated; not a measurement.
{"formula": "SmBiW2O9", "space_group": "Pnma", "property": "effective masses", "method": {"name": "r²SCAN without spin–orbit coupling or phonons, as the bare bands' conductivity masses, averaged over each edge's carriers at 300 K", "program": "Our DFT code and BoltzTraP2 26.3.1"}, "notes": ["A carrier's mass is the harmonic mean over directions.", "The distance to the next band is the least at one k-point, among the states within 0.1 eV of the edge.", "Spin–orbit coupling on its heavy atoms can change the masses markedly.", "Real 4f levels, which are left out, can lie within the gap, and then take the place of a band edge.", "Values are capped at 50 mₑ. A heavier mass is only rough, and the interpolation's noise can make it far too light.", "Coordinates of k are in the reciprocal axes of the conventional cell.", "The remaining notes are on the crystal's structure and ground state.", "Sm is calculated as trivalent, with its 4f electrons held in the core, so their moment and levels are left out. Its PAW file is pslibrary's, regenerated with an added f projector that was set by agreement with VASP.", "Sm's empty 4f level may really lie below the conduction band, and narrow the gap.", "The gap in r²SCAN is usually too narrow, unless a real 4f level lies inside it.", "With spin–orbit coupling a gap in r²SCAN is usually too narrow, so it needn't be nearer the real one than the gap without.", "The ground state's values with spin–orbit coupling are our DFT code's without it, plus the changes that VASP finds in r²SCAN, since our DFT code can't add it with our PAW files that hold 4f electrons in the core."], "caution": "Some of these results are doubtful; see the notes after them.", "structure": {"cell": {"a": 32.444, "b": 5.67, "c": 4.005}, "sites": [["Sm", "4c", 0.167, 0.25, 0.2313], ["Bi", "4c", 0.0273, 0.25, 0.8032], ["W", "4c", 0.2938, 0.25, 0.2962], ["W", "4c", 0.422, 0.25, 0.7955], ["O", "4c", 0.24, 0.25, 0.2226], ["O", "4c", 0.2978, 0.25, 0.7402], ["O", "4c", 0.4277, 0.25, 0.2397], ["O", "8d", 0.0284, 0.5228, 0.2332], ["O", "8d", 0.1114, 0.5041, 0.2325], ["O", "8d", 0.1789, 0.0237, 0.7271]], "relaxed_in": "r²SCAN", "starting_structure": "a measured one from the Crystallography Open Database"}, "values": {"electron_mass_mₑ": 1.5, "electron_masses_by_direction_mₑ": {"along c": 0.82, "along b": 1.4, "along a": "over 50"}, "electron_density_of_states_mass_mₑ": 2.2, "effective_density_of_conduction_states_at_300_K_per_cm3": 8e+19, "conduction_bottom_at": "Γ", "distance_to_the_next_conduction_band_eV": 0.0, "hole_mass_mₑ": 4.7, "hole_masses_by_direction_mₑ": {"along c": 2.8, "along b": 3.6, "along a": "over 50"}, "hole_density_of_states_mass_mₑ": 7.4, "effective_density_of_valence_states_at_300_K_per_cm3": 5e+20, "valence_top_at": "near k = (0.35, 0.35, 0.5)", "distance_to_the_next_valence_band_eV": 0.0}, "ground_state": {"method": "r²SCAN", "program": "our DFT code", "energy_above_hull_meV_per_atom": 4, "magnetic_order_without_4f_moments": "none"}, "notes_on_the_results": {"notes": ["Electrons, whose edge lies at Γ: 0.82 mₑ along c, 1.40 along b and 68 along a, with a harmonic mean of 1.54. Their density-of-states mass, with all bands and valleys, is 2.17 mₑ. At the edge's own wavevector, the next band lies 0.01 eV higher. Among the states within 0.1 eV of the edge, that vertical distance falls to zero.", "Holes, whose edge lies at a point near k = (0.35, 0.35, 0.5): 2.77 mₑ along c, 3.64 along b and over 3800 along a, with a harmonic mean of 4.71. Their density-of-states mass, with all bands and valleys, is 7.36 mₑ. Two bands meet at the edge, to within 5 meV.", "HSE06 puts the conduction bottom near k = (0, 0, 0.41), so the electrons' masses may differ from these.", "HSE06 puts the valence top near k = (0, 0.31, 0), so the holes' masses may differ from these.", "The remaining notes are on the crystal's structure and ground state.", "The ground state's band edges weren't searched for again with spin–orbit coupling, so its gap with that may be too wide."], "on_the_method": {"known_error": "We have no test on bands as narrow as its holes', whose masses depend strongly on the functional, and whose real carriers often hop as small polarons."}}, "run_times": {"this_property": ["Our DFT code, r²SCAN single point with band energies, 7 runs (52 atoms, 20 k-points): from 12 s (bands at 1 k-point) to 2.7 min (bands at 320 k-points) on 16 vCPUs (AMD EPYC), summing to 9.0 min.", "BoltzTraP2, band interpolation and Boltzmann transport (52 atoms, 22 bands, 498 irreducible k-points): 12 s on 4 vCPUs (AMD EPYC).", "Together these used 2.4 vCPU-hours."]}}